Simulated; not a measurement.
{"formula": "BaPtSb", "space_group": "P-6m2", "property": "vacancy", "of": {"defect": "Sb vacancy", "ends_as": "Pt on Sb's site beside a vacancy of Pt", "charge": 0}, "method": {"name": "r²SCAN+rVV10 supercell, relaxed in a fixed cell", "program": "dft", "known_error": "In 25 pure metals the vacancy's energy was 0.3 eV from the measured one on average and up to 1.1 eV off; no alloy or metallic compound was checked, and of magnetic compounds only two oxides, whose O vacancies were 0.3 and 0.9 eV too high."}, "notes": ["It is in a supercell of 54 atoms that repeats every 9.8 Å.", "In the compound the chemical potential of Sb is at most its element's, and wherever it is lower, the vacancy costs less by as much.", "The values leave out spin–orbit coupling."], "caution": "Some of these results are doubtful; see the notes after them.", "structure": {"cell": {"a": 4.554, "c": 4.896}, "sites": [["Ba", "1a", 0, 0, 0], ["Pt", "1d", "1/3", "2/3", 0.5], ["Sb", "1f", "2/3", "1/3", 0.5]], "relaxed_in": "r²SCAN+rVV10", "starting_structure": "a calculated one from the Materials Project"}, "values": {"formation_energy_with_its_atom_put_in_its_element_eV": 2.71, "the_same_with_no_atom_moved_eV": 3.33, "element_as": "rhombohedral Sb (space group R-3m)", "change_of_net_moment_muB": 0.0}, "ground_state": {"method": "r²SCAN+rVV10", "program": "dft", "energy_above_hull_meV_per_atom": 0, "magnetic_order": "none"}, "notes_on_the_results": {"notes": ["The energy with no atom moved is rough, since it adds the gain by relaxing as found on the relaxation's coarser k-points.", "Relaxing moves the nearest atoms: 3 Pt by between 2.24 Å inwards and 0.10 Å outwards. That counts only the distance from the site, and the whole move is up to 3.02 Å. One Pt atom moves into the empty site and leaves its own, so the defect is an antisite beside a vacancy of Pt. The distances that shorten by 0.4 Å or more, to under 3.6 Å, are 2 Ba–Pt from 5.80 to 3.26 Å and 2 Pt–Pt from 4.55 to 2.57 Å.", "The final run's finer k-points raised the vacancy's energy by 0.46 eV, which is included. A learned potential (PET-OMat) gave DFT its first guess. It also pushed the atoms around this vacancy to look for other minima, and the lowest that it reached in that way led DFT to the form that counts. Such a search can miss a still lower one. Also relaxed: the same site from its first guess, 0.32 eV higher (its largest move is Pt's 0.31 Å). That comparison is only on the relaxation's coarser k-points.", "The remaining notes are on the crystal's structure and ground state.", "Only estimates put some other structures of this formula higher, so one may still be lower. They rest partly on a stored DFT result in the DFT code's r²SCAN, shifted by a fit to the scale of the DFT code's r²SCAN+rVV10, and partly on a structure that a learned potential relaxed, and DFT didn't."]}, "run_times": {"this_property": ["The learned potential PET-OMat, relaxations of a supercell with a vacancy (53 atoms, 1 defect position): 42 s on 16 vCPUs (AMD EPYC).", "r²SCAN+rVV10 relaxation in a fixed cell, 4 runs (12 k-points): from 34 s (53 atoms, 5 steps) to 81 s (54 atoms, 5 steps) on 16 vCPUs (AMD EPYC), summing to 3.5 min.", "r²SCAN+rVV10 single point, 8 runs (53 atoms): from 22 s (12 k-points) to 3.2 min (150 k-points) on 16 vCPUs (AMD EPYC), summing to 8.5 min.", "r²SCAN+rVV10 single point, 2 runs (3 atoms): 9 s (6×6×6 k-mesh) and 26 s (2,700 k-points) on 4 vCPUs (AMD EPYC).", "Together these used 3.4 vCPU-hours.", "Its runs, timed or not, include those on the perfect crystal, but not any shared ones behind its element's energy."]}}